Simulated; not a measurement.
{"formula": "YAgS2", "space_group": "Pnma", "property": "refractive index and optical absorption", "method": {"name": "r²SCAN by independent particles, moved to HSE06's gap, without excitons, local fields, phonons or spin–orbit coupling", "program": "dft", "known_error": "In our tests on 54 crystals with direct gaps over 1.2 eV, it missed the refractive index measured below the gap by 3% on average, while Abbe numbers were about a quarter too high, and absorption near the edge was often only half the measured."}, "notes": ["The onsets share the error of HSE06's gap. In our tests on 80 compounds of Cu or Ag, HSE06 missed the measured gap by 0.35 eV on average, and was usually too narrow.", "The remaining notes are on the crystal's structure and ground state.", "r²SCAN puts Cu's and Ag's filled d levels too high, so such a compound's gap is typically 0.6 to 1.1 eV too narrow, and can close."], "caution": "Some of these results are doubtful; see the notes after them.", "structure": {"cell": {"a": 7.06, "b": 3.761, "c": 12.424}, "sites": [["Ag", "4c", 0.0919, 0.25, 0.0738], ["Y", "4c", 0.3748, 0.25, 0.8487], ["S", "4c", 0.1898, 0.25, 0.5075], ["S", "4c", 0.3934, 0.25, 0.2584]], "relaxed_in": "r²SCAN", "starting_structure": "a calculated one from the Alexandria database"}, "values": {"refractive_index_at_long_wavelengths": 2.72, "electronic_permittivity": 7.42, "refractive_index_at_589_nm": 3.04, "refractive_index_at_589_nm_by_polarisation": {"along a": 3.15, "along b": 3.07, "along c": 2.88}, "birefringence_at_long_wavelengths": 0.148, "birefringence_at_589_nm": 0.265, "abbe_number": null, "onset_of_direct_absorption_at_1_per_μm_eV": 2.21, "onset_above_band_gap_eV": 0.41, "onset_of_direct_absorption_at_10_per_μm_eV": 3.06, "direct_absorption_at_589_nm_per_μm": 0.05, "efficiency_of_an_ideal_solar_cell_0.5_μm_thick_by_direct_absorption_percent": 14.6}, "ground_state": {"method": "r²SCAN", "program": "dft", "energy_above_hull_meV_per_atom": 44, "magnetic_order": "none"}, "notes_on_the_results": {"notes": ["Every transition is moved up by 0.52 eV, which makes the least direct gap 1.83 eV, as in HSE06. The band gap in HSE06 is 1.79 eV, and without phonons nothing is absorbed between the two.", "The transition across r²SCAN's least direct gap, at Γ, is forbidden or nearly so: its Kane energy 2|p|²/m is under 0.01 eV. The first transition at that point whose mean Kane energy is 1 eV or more lies 0.41 eV higher.", "Direct absorption that is under 1 per μm, but can still matter in a thick piece, begins at the least direct gap of 1.83 eV.", "Some polarisation reaches 1 per μm at 2.19 eV, and at 2.47 eV all of them do, a spread of 0.28 eV. By axis, it is first reached at 2.39 eV along a, 2.19 eV along b and 2.47 eV along c.", "Up to 9 eV, the mean ε₂, smoothed by 0.1 eV, has peaks of 6.3 at 3.5 eV, 9.1 at 4.3 eV and 9.6 at 6.2 eV.", "Light of 589 nm lies above the direct gap, so the index there is the real part of a complex one, which we haven't tested and which can change fast with the wavelength. The mean index rises by 0.2278 from 656 to 486 nm, for an Abbe number of 9.0, which doesn't count, since the crystal absorbs at or near those wavelengths.", "Sunlight (AM1.5G) offers 19.8 mA/cm² above the band gap of 1.79 eV, of which a film 500 nm thick on a mirror, with no reflection at its front, absorbs 10.7. With only the radiative loss of a perfect absorber with that gap, a film's efficiency would be 14.6%.", "The remaining notes are on the crystal's structure and ground state.", "The crystal lies 44 meV per atom above another structure of this formula, one built by analogy with a form of YCuS₂, in space group Pnma too but with its atoms arranged differently."]}, "run_times": {"this_property": ["HSE06 single point with band energies (16 atoms, 48 k-points, bands at 1 k-point): 34 s on 16 vCPUs (AMD EPYC).", "r²SCAN single point with independent-particle optics (16 atoms, 60 k-points, 30-point k-mesh for the optics, 168 bands, k·p interpolation between the k-points): 94 s on 4 vCPUs (AMD EPYC).", "r²SCAN single point with independent-particle optics (16 atoms, 60 k-points, 1 k-point for the optics, 43 empty bands): 18 s on 4 vCPUs (AMD EPYC).", "Together these used 17 vCPU-minutes."]}}